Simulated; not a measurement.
{"formula": "Zr2Pt2AlSb", "space_group": "I-42d", "property": "Mössbauer parameters", "of": {"nucleus": "121Sb"}, "method": {"name": "r²SCAN", "program": "dft", "known_error": "In our tests its isomer shifts missed 16 measured ones by 0.5 mm/s on average, and its quadrupole couplings missed 83 measured ones of various elements, three of them Sb's, by 10% in the median."}, "notes": ["The parameters are for atoms at rest. Velocities are for the γ ray of 37.13 keV. The coupling is eQVzz, for the ground level's tabulated quadrupole moment Q of −543 mb (Stone, IAEA, INDC(NDS)-0833, 2021).", "The isomer shift is against InSb, from the density at the nucleus by a straight line that is fitted to the measured shifts of 16 sites. In our tests that line put InSb itself at +0.47 mm/s, and not at zero. How well it ranks similar crystals hasn't been tested.", "Spin–orbit coupling is left out, which can move the gradients at and beside Pt and Sb. In our tests it moved some heavy elements' by next to nothing, and Bi's in Bi₂Se₃ by over half.", "The remaining notes are on the crystal's structure and ground state.", "In an intermetallic compound, boride, carbide or silicide of a transition metal, the gap in r²SCAN can be too wide as well as too narrow.", "With spin–orbit coupling a gap in r²SCAN is usually too narrow, so it needn't be nearer the real one than the gap without."], "values": {"sites": {"Sb": {"isomer_shift_mm_per_s": 2.04, "quadrupole_coupling_mm_per_s": -0.45, "Vzz_1e21_V_per_m2": 1.03, "asymmetry": 0, "Vzz_axis": "along c"}}}, "structure": {"cell": {"a": 6.3, "c": 12.602}, "sites": [["Zr", "8c", 0, 0, 0.2459], ["Pt", "8d", 0.2382, 0.25, 0.125], ["Al", "4a", 0, 0, 0], ["Sb", "4b", 0, 0, 0.5]], "relaxed_in": "r²SCAN", "starting_structure": "a calculated one from the Open Quantum Materials Database"}, "ground_state": {"method": "r²SCAN", "program": "dft", "energy_above_hull_meV_per_atom": 0, "magnetic_order": "none"}, "notes_on_the_results": {"notes": ["By Löwdin's projections, Sb's valence shell holds 1.57 s and 3.73 p electrons, of which the p orbital along the axis of Vzz holds 1.25 electrons, and the two across it 1.24 each on average. These counts move charge from anions to cations, so they compare only between sites with like neighbours, and to about 0.03 electron. In our tests an imbalance of under 0.2 electron followed the gradient poorly. In a few test crystals an s electron was worth about −19 mm/s of shift, and a p electron +1."]}, "run_times": {"this_property": ["r²SCAN single point with electric field gradients (12 atoms, 147 k-points): 11 s on 4 vCPUs (AMD EPYC).", "r²SCAN single point (12 atoms, 147 k-points): 20 s on 4 vCPUs (AMD EPYC).", "Together these used 2.1 vCPU-minutes."]}}